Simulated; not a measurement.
{"formula": "Sr3Ag2Au4", "space_group": "C2/m", "property": "electric field gradients and quadrupole couplings", "method": {"name": "r²SCAN", "program": "dft", "known_error": "These runs use's own PAW data, which differ from the ground state's."}, "notes": ["The gradients are for atoms at rest. Vzz is the tensor's principal value of largest size. A coupling is the size of eQVzz/h, for the isotope's tabulated quadrupole moment Q (Stone, IAEA, INDC(NDS)-0833, 2021). A site's number counts its element's sites in the structure's order.", "Spin–orbit coupling is left out, which can move the gradients at and beside Au. In our tests it moved some heavy elements' by next to nothing, and Bi's in Bi₂Se₃ by over half."], "caution": "Some of these results are doubtful; see the notes after them.", "values": {"sites": {"Sr1": {"Vzz_1e21_V_per_m2": -1.8, "asymmetry": 0.89, "isotope": "87Sr", "quadrupole_coupling_size_MHz": 13.3, "highest_NQR_line_MHz": 2.07}, "Sr2": {"Vzz_1e21_V_per_m2": 1.07, "asymmetry": 0.38, "isotope": "87Sr", "quadrupole_coupling_size_MHz": 7.89, "highest_NQR_line_MHz": 1.3}, "Ag": {"Vzz_1e21_V_per_m2": 7.24, "asymmetry": 0.02}, "Au1": {"Vzz_1e21_V_per_m2": 17.3, "asymmetry": 0.33, "Vzz_axis": "at 88° to its shortest bond (to Ag)", "isotope": "197Au", "quadrupole_coupling_size_MHz": 229, "highest_NQR_line_MHz": 117}, "Au2": {"Vzz_1e21_V_per_m2": 27.2, "asymmetry": 0.04, "Vzz_axis": "at 82° to its shortest bond (to Ag)", "isotope": "197Au", "quadrupole_coupling_size_MHz": 359, "highest_NQR_line_MHz": 180}}}, "structure": {"cell": {"a": 11.319, "b": 4.752, "c": 9.151, "beta": 111.62}, "sites": [["Sr", "2a", 0, 0, 0], ["Sr", "4i", 0.3504, 0, 0.3175], ["Ag", "4i", 0.3548, 0, 0.6892], ["Au", "4i", 0.0775, 0, 0.4096], ["Au", "4i", 0.2801, 0, 0.9422]], "relaxed_in": "r²SCAN", "starting_structure": "a calculated one from the Alexandria database"}, "ground_state": {"method": "r²SCAN", "program": "dft", "energy_above_hull_meV_per_atom": 8, "magnetic_order": "none"}, "notes_on_the_results": {"notes": ["By Löwdin's projections in the DFT code, Au1's d orbitals hold 9.75 electrons, and dxy + dx²−y² − (dxz + dyz)/2 − dz² is −0.02, with z along the axis of Vzz; Au2's d orbitals hold 9.74 electrons, and dxy + dx²−y² − (dxz + dyz)/2 − dz² is −0.02, with z along the axis of Vzz. These counts move charge from anions to cations, so they compare only between sites with like neighbours, and to about 0.03 electron. A positive imbalance makes Vzz more positive, but uneven p orbitals, which aren't counted, often outweigh it.", "The gradient at Au1 and Au2 is less sure than the known error says. Those of linear gold(I) were 11 to 38% too small, and those of square-planar gold(III) up to 1.9 mm/s off, most of all where the measured one is near zero.", "At Sr1, Sr2 and Ag, a coarser mesh of k-points may change the gradient by up to a quarter, or by 0.04 × 10²¹ V/m² where it is small.", "Where the asymmetry is near 1, Vzz's sign and axis say little."]}, "run_times": {"this_property": ["r²SCAN single point with electric field gradients (9 atoms, 1,728 k-points): 96 s on 16 vCPUs (Intel Xeon).", "r²SCAN single point with electric field gradients on a coarser k-mesh as a check (9 atoms, 810 k-points): 2.1 min on 4 vCPUs (Intel Xeon).", "r²SCAN single point (9 atoms, 480 k-points): 13 s on 16 vCPUs (AMD EPYC).", "Together these used 38 vCPU-minutes."]}}